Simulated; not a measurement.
{"formula": "Y3In11", "space_group": "Immm", "property": "electric field gradients and quadrupole couplings", "method": {"name": "r²SCAN", "program": "dft", "known_error": "In our tests on 74 crystals, 83 quadrupole couplings of various elements lay typically 10% from the measured ones, and within 25% four times in five, though small ones can be far off."}, "notes": ["The gradients are for atoms at rest. Vzz is the tensor's principal value of largest size. A coupling is the size of eQVzz/h, for the isotope's tabulated quadrupole moment Q (Stone, IAEA, INDC(NDS)-0833, 2021). A site's number counts its element's sites in the structure's order.", "Spin–orbit coupling is left out, which can move the gradients at and beside In. In our tests it moved some heavy elements' by next to nothing, and Bi's in Bi₂Se₃ by over half."], "caution": "Some of these results are doubtful; see the notes after them.", "structure": {"cell": {"a": 4.484, "b": 12.271, "c": 13.168}, "sites": [["Y", "2a", 0, 0, 0], ["Y", "4i", 0, 0, 0.3118], ["In", "2d", 0.5, 0, 0.5], ["In", "4h", 0, 0.1818, 0.5], ["In", "8l", 0, 0.2811, 0.1519], ["In", "8l", 0, 0.3829, 0.3546]], "relaxed_in": "r²SCAN", "starting_structure": "a guess, made by putting other elements into a known structure and scaling its cell"}, "values": {"sites": {"Y1": {"Vzz_1e21_V_per_m2": 6.81, "asymmetry": 0.04}, "Y2": {"Vzz_1e21_V_per_m2": 2.66, "asymmetry": 0.55}, "In1": {"Vzz_1e21_V_per_m2": 14.9, "asymmetry": 0.47, "Vzz_axis": "along b", "isotope": "115In", "quadrupole_coupling_size_MHz": 278, "highest_NQR_line_MHz": 45.5}, "In2": {"Vzz_1e21_V_per_m2": 5.92, "asymmetry": 0.97, "Vzz_axis": "along b", "isotope": "115In", "quadrupole_coupling_size_MHz": 111, "highest_NQR_line_MHz": 17.0}, "In3": {"Vzz_1e21_V_per_m2": 5.03, "asymmetry": 0.49, "Vzz_axis": "at 59° to its shortest bond (to In)", "isotope": "115In", "quadrupole_coupling_size_MHz": 93.9, "highest_NQR_line_MHz": 15.3}, "In4": {"Vzz_1e21_V_per_m2": 5.79, "asymmetry": 0.49, "Vzz_axis": "at 22° to its shortest bond (to In)", "isotope": "115In", "quadrupole_coupling_size_MHz": 108, "highest_NQR_line_MHz": 17.7}}}, "ground_state": {"method": "r²SCAN", "program": "dft", "energy_above_hull_meV_per_atom": 157, "magnetic_order": "none"}, "notes_on_the_results": {"notes": ["By Löwdin's projections, In1's p orbital along the axis of Vzz holds 0.51 electrons, and the two across it 0.74 each on average; In2's p orbital along the axis of Vzz holds 0.64 electrons, and the two across it 0.70 each on average; In4's p orbital along the axis of Vzz holds 0.66 electrons, and the two across it 0.77 each on average. These counts move charge from anions to cations, so they compare only between sites with like neighbours, and to about 0.03 electron. In our tests such counts followed large changes of a gradient, but not always those of about 10%.", "At Y1 and Y2, a coarser mesh of k-points may change the gradient by up to a quarter, or by 0.04 × 10²¹ V/m² where it is small.", "Where the asymmetry is near 1, Vzz's sign and axis say little."]}, "run_times": {"this_property": ["r²SCAN single point with electric field gradients, 2 runs (14 atoms): 10 s (288 k-points) and 20 s (576 k-points) on 16 vCPUs.", "r²SCAN single point (14 atoms, 288 k-points): 26 s on 16 vCPUs (Intel Xeon).", "Together these used 15 vCPU-minutes."]}}